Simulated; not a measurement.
{"formula": "BiGaSbO6", "space_group": "P-31c", "property": "plasma frequency and Fermi velocity", "method": {"name": "r²SCAN", "program": "The DFT code and BoltzTraP2 26.3.1", "known_error": "In our tests on 28 metals, its plasma frequencies missed the measured ones by 13% in the median and were mostly too high, most of all in the magnets Fe and FeSn, at 1.7 and 2.6 times the measured."}, "notes": ["The sums over the Fermi surface are at 300 K, without spin–orbit coupling. The plasma frequency is Drude's, unscreened. All electrons are taken to have one mean free path λ, which isn't calculated. Correlations that make electrons heavier are left out.", "The remaining notes are on the crystal's structure and ground state.", "By the formula's charges, its Bi or Sb has a partly filled s shell, so in the real crystal those ions may split into two valences and open a gap. In our tests BaBiO₃, SrBiO₃ and BiO₂ were metals with one Bi site, but had gaps in lower forms with two."], "caution": "Some of these results are doubtful; see the notes after them.", "values": {"plasma_frequency_eV": 2.65, "rms_fermi_velocity_1e5_m_per_s": 3.76, "resistivity_times_mean_free_path_1e-16_ohm_m2": 27.9, "lowest_plasma_frequency_eV": 2.4, "highest_plasma_frequency_eV": 3.1, "resistivity_times_mean_free_path_along_best_axis_1e-16_ohm_m2": 21.5, "resistivity_times_mean_free_path_along_worst_axis_1e-16_ohm_m2": 32.7}, "structure": {"cell": {"a": 5.19, "c": 9.471}, "sites": [["Bi", "2b", 0, 0, 0], ["Ga", "2c", "1/3", "2/3", 0.25], ["Sb", "2d", "2/3", "1/3", 0.25], ["O", "12i", 0.0011, 0.3595, 0.1373]], "relaxed_in": "r²SCAN", "starting_structure": "a calculated one from the Alexandria database"}, "ground_state": {"method": "r²SCAN", "program": "dft", "energy_above_hull_meV_per_atom": 72, "magnetic_order": "none"}, "notes_on_the_results": {"notes": ["The plasma frequency is 2.40 eV in the ab plane and 3.10 along c, with a root mean square of 2.65. On their own k-mesh, these sums have 0.23 states per eV and atom at the Fermi level.", "The resistivity times λ is 32.7 × 10⁻¹⁶ Ω m² in the ab plane and 21.5 along c, with a harmonic mean of 27.9.", "A check of the slopes at some points suggests that the interpolation makes the plasma frequency about 4% too low."]}, "run_times": {"this_property": ["r²SCAN single point with band energies, 27 runs (18 atoms, 320 k-points): from 13 s (bands at 50 k-points) to 85 s (bands at 1,290 k-points) on 16 vCPUs, summing to 18 min.", "BoltzTraP2, band interpolation and Boltzmann transport, 5 runs (18 atoms, 2 bands): from 3 s (50 irreducible k-points) to 34 s (2,238 irreducible k-points) on 4 vCPUs (AMD EPYC), summing to 51 s.", "BoltzTraP2, band interpolation and Boltzmann transport, 2 runs (18 atoms, 2 bands): 3.3 min (6,214 irreducible k-points) and 11 min (12,903 irreducible k-points) on 32 vCPUs (AMD EPYC).", "Together these used 13 vCPU-hours."]}}